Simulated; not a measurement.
{"formula": "Pd4GaAl3", "space_group": "R3", "property": "relaxed structure and formation energy", "method": {"name": "r²SCAN", "program": "dft", "known_error": "On alloys and other crystals with few anions or none in our tests, it missed measured formation enthalpies by 0.05 eV per atom and volumes by 1.5% on average. Its competing phases and elements may have used any of our builds. Put on one zero, their energies agreed within 0.13 meV per atom in nine of ten, but about one magnetic run in fifty ended in another state."}, "notes": ["A learned potential took the relaxation's first steps, and DFT finished it. No distortion of lower symmetry was looked for, except any that an order of spins or orbitals brings, so the crystal may be unstable against one.", "The hull is built from a list of measured and predicted phases of these elements, in the same method. Most of those were relaxed by a learned potential and then loosely by DFT, which in a few left the potential's cell as it was.", "In our tests the cohesive energies of 22 transition metals missed by 0.4 eV per atom on average, and a compound carries its elements' errors in proportion.", "The states at the Fermi level are averaged over about 0.1 eV.", "A label such as Pd1 counts that element's sites, in the structure's order.", "The formation energy is relative to fcc Pd (ferromagnetic in r²SCAN, unlike the real metal; the moments lower that metal by about 10 meV per Pd atom), α-Ga and fcc Al.", "Our list of phases has no other structure of this formula, so none was compared."], "values": {"formation_energy_eV_per_atom": -0.857, "energy_above_hull_meV_per_atom": 2, "cohesive_energy_eV_per_atom": 4.61, "band_gap_eV": 0.0, "states_at_fermi_level_per_eV_per_atom": 0.25, "unenhanced_sommerfeld_coefficient_mJ_per_K2_per_mol_of_atoms": 0.6, "density_g_per_cm3": 8.27, "volume_Å3_per_atom": 14.46, "magnetic_order": "none", "dimensions_of_bonding": 3, "is_polar": true, "nearest_neighbours_Å": {"Pd–Al": 2.55, "Pd–Ga": 2.56}, "neighbours": {"Pd1": "1 Ga at 2.56 Å, 6 Al (3 at 2.59 and 3 at 2.64 Å) and 6 Pd (3 at 2.99 and 3 at 3.01 Å)", "Pd2": "5 Al at 2.55 to 2.67 Å, 2 Ga at 2.58 and 2.66 Å and 6 Pd (1 at 2.99, 4 at 3.00 and 1 at 3.01 Å)", "Ga": "7 Pd (1 at 2.56, 3 at 2.58 and 3 at 2.66 Å) and 6 Al at 3.02 Å", "Al": "7 Pd at 2.55 to 2.67 Å, 4 Al (2 at 3.00 and 2 at 3.02 Å) and 2 Ga at 3.02 Å"}, "lowest_mixture_of_other_formulas": [{"formula": "PdAl", "space_group": "P2_13", "share_of_atoms": 0.75, "formation_energy_eV_per_atom": -0.926, "structure_is_from": "the Materials Project"}, {"formula": "PdGa", "space_group": "P2_13", "share_of_atoms": 0.25, "formation_energy_eV_per_atom": -0.656, "structure_is_from": "the Materials Project"}], "energy_above_that_mixture_meV_per_atom": 2}, "structure": {"cell": {"a": 6.892, "c": 8.437}, "sites": [["Pd", "3a", 0, 0, 0], ["Pd", "9b", 0.0281, 0.7643, 0.4697], ["Ga", "3a", 0, 0, 0.6965], ["Al", "9b", 0.1052, 0.3974, 0.9036]], "relaxed_in": "r²SCAN", "before_relaxation": {"source": "a calculated one from the Open Quantum Materials Database", "space_group": "R3", "cell": {"a": 6.957, "c": 8.524}, "sites": [["Pd", "3a", 0, 0, 0], ["Pd", "9b", 0.0272, 0.7637, 0.469], ["Ga", "3a", 0, 0, 0.6961], ["Al", "9b", 0.1051, 0.3971, 0.9034]]}}, "notes_on_the_results": {"notes": ["The relaxed crystal is itself among the listed phases, one from OQMD.", "No lower state came from starting with parallel spins.", "Its electrons could fill whole bands, but these overlap the next by at least 1.52 eV."]}, "run_times": {"relaxation_and_ground_state": ["The learned potential PET-MAD, first guess at the structure, which DFT may not use (8 atoms): 11 s on 4 vCPUs (AMD EPYC).", "r²SCAN single point, 5 runs (8 atoms): from 7 s (250 k-points, light settings) to 23 s (686 k-points) on 4 vCPUs (Intel Xeon), summing to 71 s.", "r²SCAN relaxation (8 atoms, 432 k-points, 5 steps): 9 s on 16 vCPUs (Intel Xeon).", "r²SCAN single point with band energies (8 atoms, 432 k-points, bands at 342 k-points): 13 s on 16 vCPUs (Intel Xeon).", "Together these used 11 vCPU-minutes."]}}